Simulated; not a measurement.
{"material": "amorphous SiO₂/largely crystalline HfO₂ with an oxide layer of 75% V and 25% Dy", "family": "dipole layers between amorphous silica and largely crystalline hafnia", "design": {"dopant": "V", "codopant": "Dy", "share": 25}, "added_cations_1e14_per_cm2": {"Dy": 1.81, "V": 5.44}, "method": "Learned potentials made this structure. NEP89 quenched the two films, and PET-MAD relaxed them, and then, with every mass set to 25 u, melted the middle of the stack at 5000 K, held it at 3200 K for 4.5 ps, cooled it to 1400 K in 9 ps and then to 100 K, and relaxed it. r²SCAN in our DFT code at 500 eV (PAW, Γ point, dipole correction) then relaxed it for up to 12 steps, towards 0.12 eV/Å. Atoms tagged 0 stayed where the potentials put them, and those tagged 2 moved as one body. The undoped stacks' and crystalline oxides' values were calculated beforehand in our DFT code, with the same PAW files. A threshold shift is the vacuum step of a blank, which is the same stack with a layer of HfO₂, less this stack's. The learned potential is poor for open 4f shells, so it melted Y in place of Dy, and only the DFT relaxation tells the two apart. There Dy is trivalent, with its 4f electrons held in the core, so their levels are left out of the gap.", "check_against_measurements": "This method missed its check: for six elements, differences between mean shifts were 0.32 V off, where 0.25 was allowed and predicting no change gives 0.44. That supports a large change's direction, and not its size. The other quantities are unchecked. Measured with Dy alone, in other stacks: about −0.25 V from a 1 nm cap, of which an unknown share reached the interface (Van Elshocht et al., Journal of Vacuum Science and Technology B 27, 209, 2009). No measured shift was compared for V.", "limits": "There is no silicon channel, gate metal or fixed charge, and the layer was put at the interface by hand. The potentials have no explicit long-range electrostatics. PET-MAD's energies favour large dipoles more than r²SCAN's do, so it probably exaggerates differences between layers. The slab's free faces can set its gap. The melt's height is fixed by an assumed volume for each oxide, which the added thickness mostly repeats.", "note": "This is one small glass. Its step scatters from glass to glass by 0.6 to 1.2 V, depending on the layer, so only the mean of many is a prediction. A state's shares are as our DFT code divides it among the atoms, and another division would give other shares.", "caution": "Some of these results are doubtful; see the notes after them.", "zero_of_the_shifts": "The blank only adds HfO₂ to HfO₂, which should shift nothing, yet its vacuum step lies 0.26 ± 0.05 V from that of the stack with no layer, for an unknown cause. So the zero of these shifts is unsure by about that much, and those from the blank were mostly more negative than the measured ones. This layer's mean shift is negative from the blank and positive from the stack with no layer, so the calculation doesn't show which way it moves a threshold.", "threshold_shift_of_all_cells_V": {"mean": -0.246, "standard_error": 0.07, "cells": 124, "mean_from_the_stack_with_no_layer": 0.017}, "r2SCAN": {"vacuum_step_hafnia_less_silica_eV": -1.664, "slab_gap_eV": 2.091, "highest_filled_state_shares": {"Si": 0.0, "O": 0.95, "Hf": 0.04, "Dy": 0.0, "V": 0.0}, "lowest_empty_state_shares": {"Si": 0.01, "O": 0.28, "Hf": 0.0, "Dy": 0.01, "V": 0.69}, "threshold_shift_V": 0.12, "largest_force_left_eV_per_angstrom": 1.012, "dopants": {"Dy": {"effective_coordination_number": 6.31, "oxygen_bond_angstrom": 2.299, "share_of_its_oxygens_on_Si": 0.08, "share_of_its_oxygens_on_Hf": 0.58}, "V": {"effective_coordination_number": 3.95, "oxygen_bond_angstrom": 1.731, "share_of_its_oxygens_on_Si": 0.2, "share_of_its_oxygens_on_Hf": 0.52}}, "Si_O_Si_bridges": 44, "oxygens_on_one_Si": 8, "O_O_bonds": 0}, "structure_from_the_learned_potentials": {"cell_angstrom": [10.5, 10.5, 30.0], "elements": "Si O Si Si Si O O O O Si O O Si O O O O O Si O O Si O O Si Si O Si O Si O O O O Si O O Si O Si O O O Si Si O Si Si Si O Si O O O Si O O O O O O O O Si O O O O O Si O O Hf O Hf O O O O O O Hf O O O Hf Hf O Hf O O Hf Hf Hf O O Hf O Hf O O Hf Hf Hf O Hf O O O Hf O O Hf Hf Hf O O O O O O Hf O O Hf O O O O O O O O O O Hf O O Hf Hf O O O O O O O O O Dy V V O O V V O O O O V O O O O Dy O O V O", "tags": "00001001110001000001110011011001110110111000011011000011100110111100100022121212221221212222211121112112212222112212212112211122222111111211111111111111111111111111111111", "positions_angstrom": [[8.664, 9.329, 6.373], [10.185, 8.838, 6.312], [7.684, 6.596, 6.226], [7.259, 2.282, 8.652], [9.468, 8.386, 10.962], [2.057, 10.131, 6.294], [5.978, 1.662, 7.858], [5.438, 5.557, 10.681], [4.186, 6.006, 13.029], [2.888, 2.405, 9.228], [9.453, 3.037, 5.379], [3.985, 9.291, 7.769], [4.941, 5.082, 6.399], [0.382, 7.71, 10.497], [10.035, 4.465, 7.628], [1.264, 8.725, 8.358], [8.048, 9.364, 7.893], [1.68, 3.224, 8.425], [7.469, 8.053, 8.693], [3.167, 0.191, 12.675], [3.231, 7.619, 9.657], [3.236, 0.088, 11.054], [6.226, 5.941, 5.883], [8.746, 0.332, 5.763], [5.319, 4.507, 9.407], [5.593, 6.168, 12.22], [8.416, 2.32, 7.537], [8.201, 0.486, 11.143], [4.111, 3.435, 9.535], [5.539, 1.998, 6.312], [4.389, 0.881, 6.042], [1.334, 5.686, 12.508], [9.239, 5.311, 11.819], [7.595, 1.205, 9.825], [3.386, 0.126, 7.084], [2.837, 1.637, 10.66], [9.223, 8.019, 12.508], [2.026, 5.938, 6.247], [7.168, 10.047, 11.98], [6.498, 9.112, 13.13], [6.759, 3.714, 9.265], [6.88, 1.986, 5.39], [7.811, 8.13, 5.625], [4.512, 8.522, 9.07], [0.859, 4.606, 8.542], [8.679, 1.7, 12.057], [9.833, 2.416, 12.916], [1.22, 8.806, 6.736], [0.286, 4.85, 11.601], [6.826, 5.325, 12.936], [9.922, 4.499, 5.999], [8.8, 5.603, 5.604], [1.813, 5.718, 7.848], [5.887, 7.891, 8.552], [8.411, 5.011, 13.187], [0.365, 3.284, 11.997], [5.902, 7.79, 12.341], [4.932, 5.23, 8.003], [3.539, 5.602, 5.781], [0.61, 5.016, 10.049], [1.914, 9.713, 10.673], [0.9, 5.006, 5.483], [4.49, 9.77, 10.272], [1.737, 8.357, 9.825], [8.137, 7.907, 10.142], [9.471, 10.013, 10.79], [4.967, 3.49, 6.088], [1.839, 7.519, 5.994], [2.347, 8.242, 12.926], [8.409, 1.913, 5.966], [7.998, 6.759, 7.841], [3.024, 1.074, 8.327], [6.251, 5.221, 23.095], [7.362, 3.471, 22.804], [7.139, 10.464, 20.133], [10.084, 10.469, 22.607], [0.242, 1.262, 13.593], [7.693, 1.722, 24.618], [4.786, 6.777, 16.652], [4.884, 1.719, 24.57], [10.083, 3.464, 22.603], [3.586, 10.468, 24.194], [4.056, 6.378, 18.921], [2.114, 10.468, 22.802], [7.364, 10.473, 22.805], [3.674, 6.373, 20.849], [0.999, 1.718, 23.084], [3.76, 1.91, 20.392], [1.001, 8.718, 23.086], [2.442, 8.72, 24.616], [2.441, 1.721, 24.61], [8.838, 3.469, 24.192], [1.0, 5.217, 23.085], [8.983, 2.981, 19.305], [2.05, 2.267, 18.051], [5.149, 10.151, 19.274], [6.251, 8.723, 23.093], [5.694, 10.101, 14.122], [7.486, 7.221, 20.387], [0.166, 3.851, 19.601], [4.835, 10.471, 22.61], [2.585, 0.481, 17.393], [4.626, 8.259, 18.281], [8.838, 10.471, 24.193], [7.695, 5.22, 24.621], [1.524, 10.241, 13.716], [10.136, 1.72, 24.563], [4.885, 5.22, 24.569], [2.113, 6.968, 22.803], [6.248, 1.722, 23.094], [9.338, 2.249, 17.501], [0.745, 8.603, 20.967], [3.587, 6.968, 24.195], [3.584, 3.468, 24.194], [3.728, 10.4, 20.631], [10.081, 6.968, 22.603], [4.884, 8.718, 24.566], [8.929, 1.18, 20.142], [2.442, 5.218, 24.615], [4.335, 0.822, 16.662], [2.102, 10.417, 19.437], [8.84, 6.969, 24.194], [7.694, 8.725, 24.62], [0.969, 1.585, 20.964], [0.079, 10.366, 20.165], [7.043, 3.448, 19.074], [4.833, 6.969, 22.61], [10.136, 5.217, 24.56], [4.833, 3.469, 22.611], [2.114, 3.47, 22.798], [10.136, 8.714, 24.562], [8.447, 0.225, 15.746], [8.681, 9.038, 20.19], [9.194, 6.22, 20.152], [5.948, 9.001, 16.819], [6.076, 0.259, 15.987], [5.938, 5.437, 20.958], [7.363, 6.972, 22.81], [1.969, 3.001, 19.842], [5.266, 3.418, 20.349], [6.301, 1.654, 20.989], [1.464, 5.944, 20.776], [6.679, 7.334, 18.654], [9.246, 7.768, 16.105], [4.786, 3.933, 18.426], [2.439, 5.278, 17.111], [4.919, 4.237, 16.131], [3.386, 4.39, 20.518], [0.599, 7.315, 18.603], [7.055, 7.098, 16.474], [2.528, 6.671, 13.385], [0.258, 7.003, 20.181], [7.479, 8.4, 14.317], [6.333, 8.757, 21.065], [6.252, 3.683, 17.169], [8.95, 0.577, 17.279], [8.946, 6.078, 14.307], [2.096, 6.73, 14.981], [1.778, 10.351, 15.647], [7.47, 0.265, 18.12], [9.195, 7.847, 14.329], [10.333, 10.214, 17.998], [6.687, 2.249, 16.415], [0.226, 8.717, 14.38], [7.344, 4.926, 16.847], [1.084, 8.1, 16.503], [8.916, 3.547, 13.725], [3.648, 8.339, 20.391], [4.02, 5.314, 17.309], [2.923, 8.858, 17.478]]}, "structure_after_r2SCAN": {"cell_angstrom": [10.5, 10.5, 30.0], "elements": "Si O Si Si Si O O O O Si O O Si O O O O O Si O O Si O O Si Si O Si O Si O O O O Si O O Si O Si O O O Si Si O Si Si Si O Si O O O Si O O O O O O O O Si O O O O O Si O O Hf O Hf O O O O O O Hf O O O Hf Hf O Hf O O Hf Hf Hf O O Hf O Hf O O Hf Hf Hf O Hf O O O Hf O O Hf Hf Hf O O O O O O Hf O O Hf O O O O O O O O O O Hf O O Hf Hf O O O O O O O O O Dy V V O O V V O O O O V O O O O Dy O O V O", "tags": "00001001110001000001110011011001110110111000011011000011100110111100100022121212221221212222211121112112212222112212212112211122222111111211111111111111111111111111111111", "positions_angstrom": [[8.664, 9.329, 6.373], [10.185, 8.838, 6.312], [7.684, 6.596, 6.226], [7.259, 2.282, 8.652], [9.493, 8.273, 10.916], [2.057, 10.131, 6.294], [5.978, 1.662, 7.858], [5.472, 5.539, 10.631], [4.325, 5.82, 12.991], [2.882, 2.399, 9.229], [9.453, 3.037, 5.379], [3.985, 9.291, 7.769], [4.941, 5.082, 6.399], [0.424, 7.642, 10.46], [10.035, 4.465, 7.628], [1.264, 8.725, 8.358], [8.048, 9.364, 7.893], [1.68, 3.224, 8.425], [7.469, 8.053, 8.693], [3.321, 0.112, 12.641], [3.245, 7.604, 9.637], [3.279, 0.064, 11.03], [6.226, 5.941, 5.883], [8.746, 0.332, 5.763], [5.322, 4.486, 9.386], [5.742, 5.957, 12.199], [8.416, 2.32, 7.537], [8.231, 0.404, 11.108], [4.113, 3.419, 9.533], [5.539, 1.998, 6.312], [4.389, 0.881, 6.042], [1.453, 5.528, 12.456], [9.33, 5.152, 11.823], [7.653, 1.225, 9.832], [3.386, 0.126, 7.084], [2.845, 1.602, 10.652], [9.259, 7.771, 12.418], [2.026, 5.938, 6.247], [7.117, 9.95, 11.831], [6.652, 8.98, 13.053], [6.763, 3.706, 9.25], [6.88, 1.986, 5.39], [7.811, 8.13, 5.625], [4.512, 8.522, 9.07], [0.859, 4.606, 8.542], [8.762, 1.512, 12.119], [9.986, 2.235, 12.885], [1.22, 8.806, 6.736], [0.368, 4.703, 11.588], [6.87, 4.92, 12.779], [9.922, 4.499, 5.999], [8.8, 5.603, 5.604], [1.813, 5.718, 7.848], [5.887, 7.891, 8.552], [8.458, 4.787, 13.132], [0.449, 3.121, 11.903], [6.221, 7.516, 12.439], [4.932, 5.23, 8.003], [3.539, 5.602, 5.781], [0.632, 4.985, 10.048], [1.943, 9.655, 10.732], [0.9, 5.006, 5.483], [4.518, 9.753, 10.248], [1.756, 8.331, 9.815], [8.145, 7.831, 10.118], [9.482, 9.901, 10.763], [4.967, 3.49, 6.088], [1.839, 7.519, 5.994], [2.568, 8.045, 12.939], [8.409, 1.913, 5.966], [7.998, 6.759, 7.841], [3.024, 1.074, 8.327], [6.724, 4.208, 22.816], [7.836, 2.458, 22.526], [7.748, 9.428, 19.768], [10.557, 9.456, 22.328], [0.457, 1.095, 13.498], [8.167, 0.709, 24.34], [5.238, 5.936, 16.327], [5.358, 0.705, 24.292], [10.556, 2.451, 22.324], [4.06, 9.455, 23.915], [4.294, 5.474, 18.545], [2.588, 9.454, 22.523], [7.838, 9.46, 22.526], [3.847, 5.569, 20.473], [1.472, 0.705, 22.805], [4.274, 1.035, 20.073], [1.474, 7.705, 22.808], [2.916, 7.706, 24.337], [2.915, 0.708, 24.331], [9.312, 2.455, 23.913], [1.474, 4.204, 22.806], [9.526, 2.165, 19.596], [2.469, 1.555, 17.914], [5.752, 9.186, 18.947], [6.725, 7.709, 22.814], [5.706, 9.731, 14.095], [7.78, 6.051, 20.137], [0.719, 3.066, 19.646], [5.308, 9.458, 22.332], [3.05, -0.212, 17.288], [4.985, 7.374, 17.914], [9.311, 9.458, 23.915], [8.169, 4.206, 24.342], [1.719, 10.037, 13.636], [10.61, 0.706, 24.284], [5.358, 4.207, 24.29], [2.586, 5.955, 22.524], [6.722, 0.708, 22.815], [9.904, 1.641, 17.725], [1.298, 7.694, 20.718], [4.061, 5.954, 23.916], [4.058, 2.455, 23.915], [4.418, 9.527, 20.349], [10.555, 5.954, 22.324], [5.358, 7.705, 24.287], [9.421, 0.206, 19.988], [2.915, 4.205, 24.336], [4.852, 0.165, 16.717], [2.703, 9.574, 19.274], [9.314, 5.956, 23.916], [8.168, 7.712, 24.341], [1.432, 0.686, 20.732], [0.633, 9.437, 19.933], [7.619, 2.499, 18.968], [5.307, 5.956, 22.331], [10.61, 4.203, 24.281], [5.307, 2.456, 22.332], [2.587, 2.457, 22.519], [10.61, 7.701, 24.284], [9.608, -0.067, 15.623], [9.363, 8.087, 19.826], [9.581, 5.278, 19.821], [6.345, 8.14, 16.517], [6.484, -0.489, 15.955], [6.633, 4.384, 20.704], [7.836, 5.959, 22.531], [2.486, 2.154, 19.725], [5.793, 2.458, 20.083], [6.745, 0.578, 20.699], [1.834, 5.232, 20.276], [6.973, 6.386, 18.44], [9.421, 7.437, 15.967], [5.401, 3.093, 18.188], [3.148, 4.081, 16.501], [5.772, 3.461, 15.912], [3.928, 3.557, 20.34], [0.847, 6.637, 18.237], [7.496, 6.196, 16.312], [2.686, 6.443, 13.344], [0.533, 6.267, 19.799], [7.885, 8.784, 14.213], [6.942, 7.765, 20.79], [6.99, 2.866, 17.076], [9.61, 0.024, 17.204], [8.696, 5.962, 14.231], [2.273, 6.359, 14.941], [2.153, 9.911, 15.515], [8.071, -0.684, 17.75], [9.317, 7.758, 14.234], [11.002, 9.519, 17.809], [7.386, 1.406, 16.312], [0.385, 8.465, 14.214], [8.099, 4.103, 16.86], [1.262, 7.804, 16.323], [9.102, 3.394, 13.718], [4.216, 7.476, 20.066], [4.602, 4.386, 16.963], [3.31, 8.146, 17.181]]}, "notes_on_the_results": {"known_limit": "Where our DFT code holds a lanthanide's 4f shell in the core, it uses pslibrary's PAW files with an added f projector. That projector was set by agreement with VASP, so a repeat in VASP isn't wholly independent. "}, "run_times": ["melt and quench of 2 cells with the learned potential PET-MAD, 64 runs (170 atoms): 2,067 to 5,485 s each on 4 vCPUs (AMD EPYC, Intel Xeon).", "r²SCAN relaxation in our DFT code, 127 runs (170 atoms): 118 to 1,572 s each on 16 vCPUs (AMD EPYC, Intel Xeon).", "HSE06 single point in our DFT code, 4 runs (170 atoms): 917 to 1,765 s each on 16 vCPUs (AMD EPYC, Intel Xeon)."]}